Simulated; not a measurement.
{"formula": "V2O5", "space_group": "C2/m", "property": "band gap", "method": {"name": "HSE06, without phonons or spin–orbit coupling, but for the values that name the coupling", "program": "dft", "known_error": "In our tests on 25 oxides of early transition metals to which it gave 2 to 4 eV, HSE06 missed the measured gap, mostly an edge of absorption, by 0.4 eV on average, and was usually too wide."}, "notes": ["Coordinates of k are in the reciprocal axes of the conventional cell."], "structure": {"cell": {"a": 11.509, "b": 3.539, "c": 4.241, "beta": 90.38}, "sites": [["V", "4i", 0.1483, 0, 0.1091], ["O", "2a", 0, 0, 0], ["O", "4i", 0.1467, 0, 0.481], ["O", "4i", 0.3186, 0, 0.9988]], "relaxed_in": "r²SCAN+rVV10", "starting_structure": "a calculated one from the Materials Project"}, "values": {"band_gap_eV": 3.14, "gap_type": "indirect", "valence_top_at": "zone-boundary point k = (1, 0, −0.5)", "conduction_bottom_at": "zone-boundary point k = (1, 0, 0)", "least_direct_gap_eV": 3.31, "least_direct_gap_at": "zone-boundary point k = (1, 0, −0.5)", "band_gap_with_spin_orbit_eV": 3.14}, "measured": ["Measured on V2O5 (Pmmn): band gap 2.3 eV.", "Measured on V2O5 (Pmmn): optical gap 2.31 eV (powder, diffuse reflectance).", "Measured on V2O5 (phase not stated): optical gap 2.2 eV (undoped).", "Measured on V2O5 (Pmmn): smallest direct gap 2.3 eV (powder, diffuse reflectance)."], "ground_state": {"method": "r²SCAN+rVV10", "program": "dft", "energy_above_hull_meV_per_atom": 8, "band_gap_eV": 1.91, "magnetic_order": "none"}, "notes_on_the_results": {"notes": ["Spin–orbit coupling doesn't change the gap in r²SCAN on this structure, and so is taken not to change HSE06's.", "The remaining notes are on the crystal's structure and ground state.", "The crystal's relaxation began in space group P-1 with 14 atoms in the primitive cell, and ended within 0.03 Å of the higher symmetry of space group C2/m.", "The crystal lies 8 meV per atom above another structure of this formula, one from our own calculations in space group P4/nmm."]}, "run_times": {"this_property": ["HSE06 single point with band energies (7 atoms, 120 k-points, bands at 3 k-points): 23 s on 16 vCPUs (AMD EPYC).", "r²SCAN single point, 2 runs (7 atoms): 3 s (120 k-points) and 8 s (480 k-points) on 4 vCPUs (Intel Xeon).", "r²SCAN single point with band energies, 2 runs (7 atoms, 120 k-points): 3 s (bands at 18 k-points) and 6 s (bands at 165 k-points) on 4 vCPUs.", "r²SCAN+SOC single point with band energies (7 atoms, 120 k-points, with a search for the band edges): 39 s on 16 vCPUs (Intel Xeon).", "Together these used 18 vCPU-minutes.", "Of these, the runs added for a study of the band edges with spin–orbit coupling used 12 vCPU-minutes."]}}